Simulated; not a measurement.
{"formula": "Zr4CuC2", "space_group": "Cmcm", "property": "optical response and colour of a metal", "method": {"name": "r²SCAN", "program": "dft", "known_error": "In our tests on 21 metals, its reflectance near 633 nm missed the measured one by 4 percentage points in the median, but by 19 to 28 in copper, TiN and AuAl₂, and in an earlier test by 38 in VN."}, "notes": ["The spectrum is that of independent particles, without local fields or spin–orbit coupling. The free electrons' damping isn't calculated, but taken as 0.1 eV. The transitions between bands are smeared by 0.1 eV, and their lifetimes, which would smooth peaks and dips, are left out.", "A reflectance is a flat surface's at normal incidence, and the colour is that of its mirror reflection in daylight. They and ε are means over polarisations. The film is free-standing and has that mean ε, and the sunlight is AM1.5G. The sphere is far smaller than the wavelength, and a value for a range is a mean over photon energy.", "The lowest plasmon is taken as the first energy at which ε₁ rises through zero with an ε₂ under 2, or under 5 if that zero is sharp. The strongest peak of energy loss can lie far higher. Over 8 eV ε₁ often grazes zero, so the plasmon can be many eV wide, and another zero could have counted. Its energy hasn't been tested against measurement."], "structure": {"cell": {"a": 3.384, "b": 11.214, "c": 11.868}, "sites": [["Zr", "4a", 0, 0, 0], ["Zr", "4c", 0, 0.4337, 0.25], ["Zr", "8f", 0, 0.2645, 0.6091], ["Cu", "4c", 0, 0.1131, 0.25], ["C", "8f", 0, 0.3636, 0.0599]], "relaxed_in": "r²SCAN", "starting_structure": "a calculated one from the Alexandria database"}, "values": {"unscreened_plasma_energy_of_free_electrons_eV": 2.45, "least_unscreened_plasma_energy_over_polarisations_eV": 1.8, "polarisation_of_plasmon_and_onset": "along a", "lowest_plasmon_eV": 17.38, "interband_onset_eV": null, "reflectance_percent": {"450 nm": 38, "550 nm": 40, "633 nm": 43, "650 nm": 45}, "permittivity_at_633_nm": {"ε1": 0.97, "ε2": 11}, "interband_ε2": {"0.5 eV": 57, "0.75 eV": 38, "1 eV": 31, "1.25 eV": 25, "1.5 eV": 20, "2 eV": 11, "3 eV": 11, "5 eV": 9.6}, "colour_CIELAB": {"L*": 69, "a*": 2, "b*": 2, "C*": 3}, "sunlight_absorbed_by_an_opaque_piece_percent": 50, "daylight_through_a_10_nm_film_percent": 38, "width_of_hyperbolic_range_eV": 0.0, "absorption_of_a_small_sphere_in_water_um2_per_um3": {"400 to 700 nm": 17, "700 to 1350 nm": 6.7}, "mean_interband_ε2_from_800_to_2500_nm": 32}, "ground_state": {"method": "r²SCAN", "program": "dft", "energy_above_hull_meV_per_atom": 36, "magnetic_order": "none"}, "notes_on_the_results": {"notes": ["The free electrons' plasma energy is 2.45 eV (3.3 along a, 2.0 along b and 1.8 along c). The plasmon is given for light polarised along a, where the crystal conducts best. That polarisation's ε₁ first rises through zero at 1.87 eV, but with an ε₂ of 13 that is too damped to count as a plasmon. The lowest zero that is sharp, or has little loss, is the plasmon at 17.38 eV.", "For light polarised along a, the ε₂ of the transitions between bands is already over 1 at 0.3 eV, the lowest energy that is looked at, so no onset is given. A clear window, in which it stays under 1 just above the plasmon, is looked for only where the plasmon lies under 5 eV.", "At 633 nm, by axis, ε is 0.84 + 13i along a, −0.20 + 11i along b and 2.3 + 11i along c. Depending on the polarisation, it reflects 45% along a, 44% along b and 40% along c, a contrast of 5 points.", "The absorption of a small sphere of it in water has no strong, clear peak between 0.5 and 5 eV, but rises to 46 μm² per μm³ by 5 eV. The sphere's plasmon needs ε₁ near −3.5 and a small ε₂.", "From 0.49 eV to 1.97 eV, ε₁ is negative for one polarisation and positive for another, and that is the widest of several such stretches. But to count as hyperbolic it has to be larger in size than ε₂ in both, and no such range is 0.05 eV wide. Within that stretch it comes nearest at 0.96 eV, where ε is −2.2 + 32i along a, −9.3 + 37i along b and 7.0 + 29i along c."]}, "run_times": {"this_property": ["r²SCAN single point with independent-particle optics (14 atoms, 324 k-points, 186 bands, k·p interpolation between the k-points): 3.0 min on 4 vCPUs (AMD EPYC)."]}}